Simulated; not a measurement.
{"formula": "Fe4Rh", "space_group": "C2/m", "property": "relaxed structure and formation energy", "method": {"name": "r²SCAN", "program": "dft", "known_error": "On magnetic metals in our tests, it missed measured formation enthalpies by 0.08 eV per atom and volumes by 2% on average. Its competing phases and elements may have used any of our builds. Put on one zero, their energies agreed within 0.13 meV per atom in nine of ten, but about one magnetic run in fifty ended in another state."}, "notes": ["A learned potential took the relaxation's first steps, and DFT finished it. No distortion of lower symmetry was looked for, except any that an order of spins or orbitals brings, so the crystal may be unstable against one.", "The hull is built from a list of measured and predicted phases of these elements, in the same method. Most of those were relaxed by a learned potential and then loosely by DFT, which in a few left the potential's cell as it was.", "In our tests the cohesive energies of 22 transition metals missed by 0.4 eV per atom on average, and a compound carries its elements' errors in proportion.", "The states at the Fermi level are averaged over about 0.1 eV.", "A label such as Fe1 counts that element's sites, in the structure's order.", "The formation energy is relative to ferromagnetic bcc Fe and fcc Rh.", "r²SCAN puts the magnetic metals Cr, Fe and Co too low in energy beside many of their compounds, so one that has been made can seem unstable, most of all where that element is among its competing phases. In our tests, the formation energies of CoSb, Co₂P, Zr₂Co, HfCo₂, FeGe, FeSi and Cr₃Si lay about 0.1 to 0.2 eV per atom above measured ones, but those of Pt's alloys with Cr or Fe (CrPt₃, FePt, FePt₃ and Fe₃Pt) lay about as far below.", "The calculation leaves out spin–orbit coupling, which is strong on Rh, and can change or remove the moments, and with them the order and any gap.", "r²SCAN can give a metal moments that are too large, or that the real one lacks, and can choose the wrong order."], "structure": {"cell": {"a": 11.891, "b": 4.08, "c": 2.594, "beta": 97.97}, "sites": [["Fe", "4i", 0.2031, 0, 0.8032], ["Fe", "4i", 0.3978, 0, 0.5905], ["Rh", "2a", 0, 0, 0]], "relaxed_in": "r²SCAN", "before_relaxation": {"source": "a calculated one from the Alexandria database", "space_group": "C2/m", "cell": {"a": 11.958, "b": 4.092, "c": 2.582, "beta": 97.91}, "sites": [["Fe", "4i", 0.2037, 0, 0.801], ["Fe", "4i", 0.3972, 0, 0.5799], ["Rh", "2a", 0, 0, 0]]}}, "values": {"formation_energy_eV_per_atom": -0.078, "energy_above_hull_meV_per_atom": 54, "cohesive_energy_eV_per_atom": 4.9, "band_gap_eV": 0.0, "states_at_fermi_level_per_eV_per_atom": 0.42, "unenhanced_sommerfeld_coefficient_mJ_per_K2_per_mol_of_atoms": 0.99, "density_g_per_cm3": 8.69, "volume_Å3_per_atom": 12.46, "magnetic_order": "ferromagnetic", "kind_of_order_is_decided_in_this_method": true, "net_moment_μB_per_formula_unit": 12.22, "dimensions_of_bonding": 3, "is_polar": false, "nearest_neighbours_Å": {"Fe–Fe": 2.45, "Fe–Rh": 2.53}, "neighbours": {"Fe1": "12 Fe at 2.45 to 2.93 Å and 2 Rh at 2.54 and 2.96 Å", "Fe2": "10 Fe at 2.45 to 3.00 Å and 4 Rh (2 at 2.53 and 2 at 2.92 Å)", "Rh": "12 Fe (6 at 2.53 to 2.54 and 6 at 2.92 to 2.96 Å) and 2 Rh at 2.59 Å"}, "lowest_mixture_of_other_formulas": [{"formula": "Fe3Rh", "space_group": "P4/mmm", "share_of_atoms": 0.8, "formation_energy_eV_per_atom": -0.165, "structure_is_from": "Alexandria"}, {"formula": "Fe", "share_of_atoms": 0.2}], "energy_above_that_mixture_meV_per_atom": 54}, "measured": ["Measured on Fe0.8Rh0.2 (alloy): saturation moment per atom 2.42 μB."], "notes_on_the_results": {"notes": ["Another structure of this formula, one from Alexandria in space group I4/m, lies 47 meV per atom below the crystal. That structure has a formation energy of −0.125 eV per atom and 12.4 Å³ per atom, and is listed with 5 atoms in its primitive cell. On its own mesh of k-points, that structure's gap is zero in r²SCAN."]}, "run_times": {"relaxation_and_ground_state": ["The learned potential PET-OMat, first guess at the structure, which DFT may not use (5 atoms): 9 s on 4 vCPUs (Intel Xeon).", "r²SCAN single point, 9 runs (5 atoms): from 11 s (160 k-points, spin-polarised) to 30 s (528 k-points, spin-polarised, light settings) on 4 vCPUs (Intel Xeon), summing to 3.3 min.", "r²SCAN single point, 24 runs (spin-polarised): from 3 s (10 atoms, 264 k-points, light settings) to 30 s (10 atoms, 288 k-points, light settings) on 16 vCPUs, summing to 5.4 min.", "r²SCAN relaxation, 5 runs (spin-polarised): from 9 s (10 atoms, 360 k-points, 5 steps) to 88 s (10 atoms, 336 k-points, 15 steps) on 16 vCPUs, summing to 2.8 min.", "r²SCAN single point with band energies, 2 runs (5 atoms, 1,536 k-points, spin-polarised): 22 s (bands at 500 k-points) and 25 s (bands at 499 k-points) on 16 vCPUs (Intel Xeon).", "Together these used 2.6 vCPU-hours."]}}